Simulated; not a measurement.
{"formula": "CaP6N12H4", "space_group": "Cmce", "property": "large polarons", "method": {"name": "r²SCAN, by Fröhlich's model and Feynman's solution of it, from the band masses, the Born charges and the vibrations at Γ", "program": "dft", "known_error": "In our tests on six simple semiconductors and halides, the electrons' coupling lay within 20% of the value that follows from measurements in five (listed by Devreese, arXiv:cond-mat/0004497) and was half of it in CuCl (whose measured phonon we took from memory), and holes, edges of d or f bands and compounds of Pb, Bi or Po weren't tested."}, "notes": ["Masses are in electron masses, at the polar phonons' energy from each band edge, and α is the Fröhlich coupling. The model leaves out short-range forces, which can trap a carrier whatever its α.", "Here k is in the reciprocal vectors of the cell that is given.", "The remaining notes are on the crystal's structure and ground state.", "The gap in r²SCAN is typically 20 to 30% too narrow, by our tests."], "structure": {"cell": {"a": 8.618, "b": 4.91, "c": 22.331}, "sites": [["Ca", "4a", 0, 0, 0], ["P", "8f", 0, 0.0816, 0.2869], ["P", "16g", 0.164, 0.0051, 0.5936], ["N", "8f", 0, 0.0998, 0.4311], ["N", "8f", 0, 0.0968, 0.7725], ["N", "16g", 0.1501, 0.009, 0.3307], ["N", "16g", 0.1946, 0.185, 0.0728], ["H", "16g", 0.2548, 0.001, 0.6904]], "relaxed_in": "r²SCAN", "starting_structure": "a calculated one from the Materials Project"}, "values": {"electron_frohlich_coupling": 1.73, "electron_polaron_binding_meV": 153, "electron_polaron_mass_m_e": 1.2, "hole_frohlich_coupling": 2.79, "hole_polaron_binding_meV": 251, "hole_polaron_mass_m_e": 5.0, "mean_longitudinal_polar_phonon_meV": 86}, "ground_state": {"method": "r²SCAN", "program": "dft", "energy_above_hull_meV_per_atom": 0, "magnetic_order": "none"}, "notes_on_the_results": {"notes": ["ε∞ is 3.70 and ε₀ is 8.26, and 1/ε∞ − 1/ε₀, as a mean over directions, is 0.148. The longitudinal polar modes that screen most lie between 31 and 162 meV. One mean stands for them only roughly.", "Electrons, at Γ: the conductivity mass is 0.82, and α uses ⟨√m⟩² = 0.78. Summed over the polar modes, α is 1.73, and with a mean phonon of 86 meV the length √(ħ/2mω) is 7.5 Å. The polaron is bound by 153 meV, and its mass is 1.2.", "Holes, at Γ: the conductivity mass is 2.6, and α uses ⟨√m⟩² = 2.0. Summed over the polar modes, α is 2.79, and with a mean phonon of 86 meV the length √(ħ/2mω) is 4.6 Å. The polaron is bound by 251 meV, and its mass is 5.0. With the band's anisotropy, the coupling adds to the polaron's mass, to first order, as α = 3.17 would in a round band. By direction and band, the masses run from about 1.2 to 6.4 or more, so one mass stands for them only roughly. So heavy a carrier, with so short a length, may really be a small polaron, which this model doesn't describe. Another valley at a point near k = (1, 0.23, 0), 0.07 eV further from the gap, is left out.", "Each band within 0.12 eV of an edge is calculated out to 0.4 Å⁻¹ from it, and interpolated smoothly between the calculated directions. The conductivity mass is from the carriers' mean squared speed in those bands, by Boltzmann's weights. Their kT is set to two fifths of the phonons' energy, so that a parabolic band's current would be carried at that energy.", "For the coupling and the range of masses, a band is taken as a parabola in each direction, which understates α and the polaron's mass where it flattens further out. Where it doesn't reach the phonons' energy, the parabola is fitted where it comes nearest to that, and is rough. In the coupling, a split-off band counts by its Boltzmann factor at 300 K, or is left out if it's over 0.04 eV away and flat in some direction. A polaron's mass is the conductivity mass times the factor that Feynman's whole solution gives for the ellipsoid that best fits its band."]}, "run_times": {"this_property": ["r²SCAN DFPT Γ-point phonons, permittivity and Born charges with their ground state (46 atoms, 25 k-points, further k-points of its own for the field's response): 3.0 min on 16 vCPUs (Intel Xeon).", "r²SCAN single point with band energies, 4 runs (46 atoms, 25 k-points): from 11 s (bands at 11 k-points) to 27 s (bands at 29 k-points) on 16 vCPUs, summing to 76 s.", "r²SCAN single point with band energies (46 atoms, 25 k-points, bands at 169 k-points): 88 s on 16 vCPUs (Intel Xeon).", "Together these used 91 vCPU-minutes."]}}